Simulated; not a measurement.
{"title": "Cl• breaking the Ge–Ge back bond of (*Ge)₂GeCl₂, on Si₀.₅Ge₀.₅(100)-(2×1), with one Cl on each dimer atom (after 1 Cl₂), at site 3", "sort": "a radical's attack on a back bond", "process": "chemical etching, by neutral molecules or atoms in a vacuum, with no ions, light or solvent", "equation": "(*Ge)₂GeCl₂ + Cl(g) → (*Ge)GeCl₃ + *Ge•", "notation": "A star marks an atom that is bound to the rest of the solid, a dot a dangling bond, and (g) one molecule or atom in the gas.", "surface": "Si₀.₅Ge₀.₅(100)-(2×1), with one Cl on each dimer atom. The surface had already been through (*Ge)₂(*SiCl)GeCl + Cl₂(g) → (*Ge)₂GeCl₂ + *SiCl₂. Each earlier step gave the lowest such product that a search found, whatever its barrier.", "molecules": ["Cl, chlorine atom"], "series": [{"series": "A radical breaks one of a surface atom's bonds (the surface: Si₀.₅Ge₀.₅(100)-(2×1), with one Cl on each dimer atom; the site: 3; the bond: to *Ge (a back bond); the atom's end groups: Cl₂; the atom's bonds to the solid: 2; the atom that the radical attacks: the reacting one; the earlier steps: 1 × Cl₂)", "what_changes": "the etchant", "here": "Cl"}, {"series": "A radical breaks one of a surface atom's bonds (the etchant: Cl; the atom's end groups: Cl₂; the atom's bonds to the solid: 2; the atom that the radical attacks: the reacting one; the earlier steps: 1 × Cl₂; the kind of bond: one to the solid)", "what_changes": "the surface and its site, and where an atom has unlike bonds the one that breaks", "here": "Si₀.₅Ge₀.₅(100)-(2×1), with one Cl on each dimer atom; site 3; (*Ge)₂GeCl₂; bond to *Ge (a back bond)"}, {"series": "A radical breaks one of a surface atom's bonds (the etchant: Cl; the surface: Si₀.₅Ge₀.₅(100)-(2×1), with one Cl on each dimer atom; the site: 3; the atom's end groups at first: Cl; the atom that the radical attacks: the reacting one; the kind of bond: one to the solid; the earlier steps' gas: Cl₂)", "what_changes": "the number of earlier steps on that atom, and where an atom has unlike bonds the one that breaks", "here": "1, (*Ge)₂GeCl₂, bond to *Ge (a back bond)"}, {"series": "A radical breaks one of a surface atom's bonds (the etchant: X; the surface: Si₀.₅Ge₀.₅(100)-(2×1), with one X on each dimer atom; the site: atom 52, (*Ge)₂GeX₂; the bond: to *Ge (a back bond); the atom's end groups: X₂; the atom's bonds to the solid: 2; the atom that the radical attacks: the reacting one; the earlier steps: 1 × X₂)", "what_changes": "the halogen X", "here": "Cl"}], "method": {"slab": "The slab was cut from the bulk crystal, with 7 atomic layers and an H-capped back. The lowest 2 layers and their H are held. For this record DFT relaxed all but the 32 held atoms of the slab's 82 (Ge₂₈Si₂₈H₁₆Cl₁₀), in a periodic cell of 11.07 by 11.07 Å at 90° (1.22 nm²) that is 27.5 Å high.", "dft": "Plane-wave PAW DFT, with a cutoff of 510 eV (around which the plane waves fade out), a 2×2 mesh of k-points shifted from Γ by 0.5 and 0.5 of a step, Gaussian smearing of 0.01 eV and a dipole correction. Each gas is one molecule in a box, at the same cutoff. Structures were converged on r²SCAN+rVV10's own forces, to 0.03 eV/Å unless a doubt says otherwise, by our optimiser, in which a learned potential only chooses the next point. Each energy is then a single point with a search for lower electronic states, magnetic ones included. The values in HSE06-D3(BJ), rev-vdW-DF2 and RPBE are such single points on r²SCAN+rVV10's structures, and not those methods' own minima or saddles. RPBE has no dispersion term, so can put a state that dispersion binds, as it does a large adsorbed molecule, far too high.", "search": "Paths were searched with the potential PET-MAD (PET-MAD-S 1.6, learned from r²SCAN without spin), with D3(BJ) added. From 2 choices of reacting atoms it relaxed 326 poses with the bonds half made, tried to climb from 6 of them to saddles, and drove the bonds from 30 other starts, and found 20 paths, repeats included. 4 of the lowest paths were then tried in DFT. The record gives one that runs downhill from the gas if there is one, and otherwise the lowest, preferring those without side reactions. A lower path, or another reaction altogether, may exist. Any barrier between the gas and the path's start wasn't searched for in DFT. Beside those counts, a second search from 22 new starts, with another learned potential, offered DFT one further path. Paths that begin after some other reaction were refused. That was so for 13 of the first search's tries, so another reaction may come first. The lowest product was also sought by a second search, from new starts.", "clusters": "A value “on a cluster” is the slab's in HSE06-D3(BJ), plus the named method's less HSE06-D3(BJ)'s on H12Cl3Ge3Si3, which is cut from each structure around the reacting atoms, with H on its 12 cut bonds. A gas is its own cluster. Those runs are the DFT code's, all-electron and scalar-relativistic, with the functionals in x2c-TZVPPall with added diffuse functions, and with no counterpoise correction. CCSD(T) is on restricted Hartree–Fock orbitals, with a frozen core and frozen natural orbitals, in x2c-TZVPPall, and MP2 adds the step to x2c-QZVPPall with diffuse functions, without extrapolating. Whatever the cluster leaves out, such as most of a molecule's binding by dispersion, stays the hybrid's. As a test of the cut, the change from r²SCAN+rVV10 to HSE06-D3(BJ) in the reaction energy differs by 0.02 eV between cluster and slab, or 1% of that value.", "zero_point_terms": "They are harmonic, from the vibrations of 9 atoms at and around the reacting bonds, with all the others held.", "warnings": "The optimiser's points go through the program's interface for dynamics, which can warn of a trajectory's energy whenever the search jumps to an unrelated structure. A real change of electronic state at a given structure shows against its single point, and is then listed as a doubt."}, "known_errors": ["For five abstractions of H from silanes and germane by H or Br atoms in the gas, whose measured activation energies are 0.03 to 0.22 eV, r²SCAN+rVV10 and HSE06-D3(BJ) gave no barrier, and CCSD(T) on r²SCAN+rVV10's paths was 67% too low, so all missed our mark. The highest step of one atom's removal didn't predict the measured activation energies of eight whole etches of Si and SiO₂, and missed our mark. Three of those, all by halogens or their atoms, had a stage for which no path to a stable product was found, and the other five were off by 0.8 eV on average (about 80%).", "In a random 44 steps with a whole barrier, a harder search from another seed moved that by a mean 0.04 eV (3%), and lowered no highest saddle by over 0.05 eV, but in two it found only a barrier 0.3 or 0.5 eV (5 or 48%) higher. Of eight with a partial or stray path, it lowered one by 1.05 eV (75% of those barriers' mean). Of 11 with no barrier, it gave a saddle in one. ", "Energies are electronic ones, extrapolated to no smearing, with no zero-point, thermal or entropy terms and no spin–orbit coupling. They hold for this slab and coverage, and the slab's size wasn't varied for this case.", "A surface that earlier steps prepared may not be in its lowest form. "], "doubts": ["Semilocal DFT spreads an unpaired electron too widely, which usually lowers a radical's barriers, and can remove them.", "Spin–orbit coupling is left out. It lowers a free halogen atom more than a bound one, so energies from the gas are too low, slightly for Cl and most for I.", "The alloy is one random arrangement, with each layer half Ge and every dimer Si–Ge, whereas Ge gathers at a real face.", "Some of these results are doubtful; see the notes after them."], "reacting_bonds": {"mechanism_searched": "The radical binds to the reacting Ge atom, and the bond parts. An attack on the bond's other atom is another step.", "site_and_mechanism": "directly", "bonds_to_form": ["Ge52–Cl83"], "bonds_to_break": ["Ge52–Ge45"]}, "outcome": "No barrier was found along this path. DFT followed it downhill to the reacted state. It starts 0.31 eV below the reactants apart, with the gas's nearest atom 2.8 Å from one of the surface's. That took a rough scan of the bonds' lengths out of a shallow minimum, which rose by no more than 0.06 eV. The gas can also stay whole, as the adsorbed complex, and the barrier from that is unknown.", "values": [{"quantity": "barrier from the path's start to its end"}, {"quantity": "adsorption energy", "definition": "The energy of the adsorbed complex less that of the reactants apart. It's negative where the gas binds, before it reacts. Only places near the reacting sites were searched.", "eV": {"r²SCAN+rVV10": -0.42, "CCSD(T) on a cluster": -0.28, "HSE06-D3(BJ)": -0.34, "rev-vdW-DF2": -0.57, "RPBE": -0.31, "ωB97M-V on a cluster": -0.31}, "agreement": "The slab's 3 methods with dispersion agree on the sign, and span 0.23 eV, or 55% of r²SCAN+rVV10's value. RPBE, without dispersion, has the same sign as r²SCAN+rVV10.", "zero_point_term_to_add_eV": {"r²SCAN+rVV10": 0.01}}, {"quantity": "reaction energy", "definition": "The energy of the path's end less that of the reactants apart. It's negative where the step releases energy. The product is the minimum in which this path ends, and may not be the lowest.", "eV": {"r²SCAN+rVV10": -2.39, "CCSD(T) on a cluster": -2.19, "HSE06-D3(BJ)": -2.33, "rev-vdW-DF2": -2.28, "RPBE": -1.78, "ωB97M-V on a cluster": -2.39}, "agreement": "The slab's 3 methods with dispersion agree on the sign, and span 0.11 eV, or 5% of r²SCAN+rVV10's value. RPBE, without dispersion, has the same sign as r²SCAN+rVV10.", "zero_point_term_to_add_eV": {"r²SCAN+rVV10": 0.04}}], "notes": ["A separate search over sites and conformers found no product of this equation alone that lies more than 0.05 eV below this path's.", "The first search's path had its top at -0.25 eV from the reactants apart in r²SCAN+rVV10, and a saddle at which none of the step's bonds was clearly changing. So the search was repeated from another seed. This record gives the second path. The first's end, which may have reacted further, lies at -2.39 eV."], "states": {"about": "All of these are r²SCAN+rVV10's, unless a key names another method. An atom's number is its place in the cell, and a bonded neighbour is any atom within about 1.3 times the sum of the covalent radii, which at a saddle can be a mere contact. Energies count from the surface before the step, with any arriving gas far away. Bader's charges are left out where their basins were doubtful, and on a slab with covalent bonds between like atoms, where their signs can mislead. Löwdin's are on another scale, and are too positive by the electrons that their orbitals miss, as their mean shows. Atoms' moments are Hirshfeld's. A slab's gap and edges are those of the whole thin slab at its k-points, surface states and underside included, so they aren't the material's own. Those points omit Γ, so they can overstate even the slab's gap, and serve only to compare states. The dipole is the whole cell's, and is positive where its positive end is on top.", "in_order": [{"state": "the surface before the step", "is": "a minimum", "lengths_Å": {"Ge52–Ge45": 2.53}, "bonded_neighbours_Å": {"Ge45": "Si37 2.40, Si53 2.41, Si40 2.49, Ge52 2.53", "Ge52": "Cl76 2.14, Cl81 2.25, Ge44 2.43, Ge45 2.53"}, "loewdin_charges_e": {"Ge45": -0.08, "Ge52": 0.54, "mean of all atoms": 0.04}, "gap_eV": {"r²SCAN+rVV10": 1.49, "HSE06-D3(BJ)": 1.92}, "band_edges_from_the_vacuum_eV": {"r²SCAN+rVV10": {"highest_filled": -6.3, "lowest_empty": -4.8}, "HSE06-D3(BJ)": {"highest_filled": -6.58, "lowest_empty": -4.67}}, "dipole_e_Å": -0.9}, {"state": "the arriving gas", "is": "an atom of Cl", "bonded_neighbours_Å": {"Cl83": "none"}, "loewdin_charges_e": {"Cl83": 0.01, "mean of all atoms": 0.01}, "moments_muB": {"molecule": 1.0, "Cl83": 1.0}}, {"state": "the adsorbed complex", "is": "a minimum off the path, the lowest that was found with the gas whole, which may lie at another site", "energy_eV": -0.42, "lengths_Å": {"Cl83–Cl74": 2.73, "Cl83–Cl79": 3.45}, "bonded_neighbours_Å": {"Cl74": "Ge50 2.19", "Cl79": "Si55 2.05", "Cl83": "none"}, "loewdin_charges_e": {"Cl74": -0.12, "Cl79": -0.15, "Cl83": -0.17, "mean of all atoms": 0.04}, "moments_muB": {"cell": 1.0, "Cl83": 0.75, "Cl74": 0.14}, "gap_eV": {"r²SCAN+rVV10": 0.25, "HSE06-D3(BJ)": 0.79}, "dipole_e_Å": -1.17}, {"state": "the path's start", "is": "a minimum", "energy_eV": -0.31, "lengths_Å": {"Ge52–Cl83": 4.67, "Ge52–Ge45": 2.53}}, {"state": "the path's end", "is": "a minimum", "energy_eV": -2.39, "lengths_Å": {"Ge52–Cl83": 2.16, "Ge52–Ge45": 3.97}, "bonded_neighbours_Å": {"Ge45": "Si53 2.37, Si40 2.39, Si37 2.39", "Ge52": "Cl81 2.15, Cl83 2.16, Cl76 2.16, Ge44 2.49", "Cl83": "Ge52 2.16"}, "loewdin_charges_e": {"Ge45": -0.07, "Ge52": 0.73, "Cl83": -0.21, "mean of all atoms": 0.04}, "moments_muB": {"cell": 1.0, "Ge45": 0.48}, "gap_eV": {"r²SCAN+rVV10": 0.79, "HSE06-D3(BJ)": 1.14}, "dipole_e_Å": -0.92}]}, "structures": {"about": "Positions in Å of the reacting groups and the atoms that hold them, with the vacuum along +z. The minima and saddles are r²SCAN+rVV10's. The slab is periodic in its plane, so two bonded atoms may be printed a cell apart.", "the path's start": "Si37 8.22 5.57 12.39; Si40 11.05 2.81 12.63; Ge44 6.88 1.15 13.90; Ge45 9.51 4.27 13.94; Ge52 8.11 2.68 15.33; Si53 10.47 6.09 15.19; Cl76 9.68 2.43 16.77; Cl81 6.37 2.67 16.74; Cl83 8.24 -0.38 18.86", "the path's end": "Si37 8.27 5.53 12.36; Si40 11.11 2.76 12.51; Ge44 6.79 1.31 14.08; Ge45 9.66 4.18 13.77; Ge52 7.86 1.70 16.29; Si53 10.56 5.95 15.08; Cl76 9.79 2.64 16.52; Cl81 6.77 2.22 18.07; Cl83 8.26 -0.38 16.68"}, "notes_on_the_results": {"doubts": ["The layer is crowded, with a Cl of the reacting atom 2.98 Å from another atom's, and the energies include that strain or its relief.", "The program warned of the electronic state or energy of the path's end (changed spin)."]}, "run_times": ["search for the lowest product with the learned potential PET-MAD and D3(BJ), 2 runs (82 to 83 atoms): 157 to 207 s each on 16 vCPUs (AMD EPYC).", "r²SCAN+rVV10 relaxation, with the learned potential PET-MAD choosing the steps, 10 runs (80 to 83 atoms): 36 to 2,829 s each on 16 vCPUs (AMD EPYC, AMD EPYC 9755, Intel Xeon, Intel Xeon 6975P-C, Intel Xeon Platinum 8375C).", "r²SCAN+rVV10 single point, with a search for lower electronic states, 15 runs (80 to 83 atoms): 76 to 578 s each on 16 vCPUs (AMD EPYC, AMD EPYC 9755, Intel Xeon, Intel Xeon 6975P-C, Intel Xeon Platinum 8488C).", "r²SCAN+rVV10 relaxation of a molecule in the DFT code, with the learned potential PET-MAD choosing the steps, 2 runs (1 to 2 atoms): 10 to 75 s each on 8 vCPUs (AMD EPYC).", "r²SCAN+rVV10 single point of a molecule in the DFT code, with a search for lower electronic states, 2 runs (1 to 2 atoms): 13 to 127 s each on 8 vCPUs (AMD EPYC).", "relaxations with the learned potential PET-MAD and D3(BJ) (82 atoms): 177 s on 8 vCPUs (AMD EPYC).", "search for the step's paths with the learned potential PET-MAD and D3(BJ), 2 runs (83 atoms): 1,028 to 1,427 s each on 16 vCPUs (AMD EPYC, Intel Xeon).", "starts for a second search with the learned potential PET-MAD and D3(BJ), 2 runs (83 atoms): 113 to 177 s each on 8 vCPUs (AMD EPYC).", "searches for saddles and their ends with a learned potential, and not DFT, 2 runs (83 atoms): 54 to 71 s each on one shared H100.", "single points on a second search's paths with the learned potential PET-MAD and D3(BJ), 2 runs (83 atoms): 35 to 47 s each on 4 vCPUs (AMD EPYC).", "r²SCAN+rVV10 search for saddles and their ends in the DFT code, with the learned potential PET-MAD choosing the steps, 2 runs (83 atoms): 22,351 to 29,712 s each on 16 vCPUs (Intel Xeon 6975P-C).", "first guesses at the step's saddles with the learned potential PET-MAD and D3(BJ) (83 atoms): 170 s on 16 vCPUs (AMD EPYC).", "relaxations with a learned potential, and not DFT (83 atoms): 61 s on one shared H100.", "checks of the proposed structures with the learned potential PET-MAD and D3(BJ) (83 atoms): 17 s on 8 vCPUs (Intel Xeon).", "rev-vdW-DF2 single point of a molecule in the DFT code, with a search for lower electronic states (1 atoms): 102 s on 8 vCPUs (AMD EPYC).", "RPBE single point of a molecule in the DFT code, with a search for lower electronic states (1 atoms): 35 s on 8 vCPUs (AMD EPYC).", "HSE06-D3(BJ) single point of a molecule in the DFT code, with a search for lower electronic states (1 atoms): 33 s on 8 vCPUs (AMD EPYC).", "rev-vdW-DF2 single point, with a search for lower electronic states (82 atoms): 111 s on 16 vCPUs (Intel Xeon).", "RPBE single point, with a search for lower electronic states (82 atoms): 66 s on 16 vCPUs (AMD EPYC).", "HSE06-D3(BJ) single point, with a search for lower electronic states (82 atoms): 328 s on 16 vCPUs (AMD EPYC).", "rev-vdW-DF2 single points on 3 structures in the DFT code, with a search for lower electronic states (83 atoms): 635 s on 16 vCPUs (AMD EPYC 9755).", "RPBE single points on 3 structures in the DFT code, with a search for lower electronic states (83 atoms): 541 s on 16 vCPUs (Intel Xeon Platinum 8488C).", "HSE06-D3(BJ) single points on 3 structures in the DFT code, with a search for lower electronic states (83 atoms): 69 s on one H100.", "r²SCAN+rVV10 force constants by finite differences in the DFT code, 5 runs (82 to 83 atoms): 547 to 3,045 s each on 16 vCPUs (AMD EPYC, AMD EPYC 9755, Intel Xeon 6975P-C, Intel Xeon Platinum 8488C).", "r²SCAN+rVV10 force constants by finite differences in the DFT code (1 atoms): 80 s on 8 vCPUs (AMD EPYC).", "rev-vdW-DF2 single points on 2 structures in the DFT code, with a search for lower electronic states (83 atoms): 427 s on 16 vCPUs (AMD EPYC 9755).", "RPBE single points on 2 structures in the DFT code, with a search for lower electronic states (83 atoms): 344 s on 16 vCPUs (AMD EPYC 9755).", "HSE06-D3(BJ) single points on 2 structures in the DFT code, with a search for lower electronic states (83 atoms): 56 s on one H100.", "single points of a molecule or a capped cluster in HSE06-D3(BJ), ωB97M-V, r²SCAN+rVV10, in a triple-zeta basis, in the DFT code, 4 runs (1 to 21 atoms): 4 to 271 s each on 8 vCPUs (AMD EPYC, AMD EPYC 9755, Intel Xeon).", "CCSD(T) of a molecule or a capped cluster in a triple-zeta basis, with MP2 in a quadruple-zeta one, in the DFT code, 3 runs (20 to 21 atoms): 208 to 1,498 s each on 32 vCPUs (AMD EPYC 9755, Intel Xeon, Intel Xeon 6975P-C).", "CCSD(T) of a molecule or a capped cluster in a triple-zeta basis, with MP2 in a quadruple-zeta one, in the DFT code (1 atoms): 3 s on 8 vCPUs (AMD EPYC)."]}